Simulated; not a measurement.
{"material": "BiBrTe on HfSe₂", "family": "stacked monolayers of unlike semiconductors", "design": {"first": "HfSe2", "second": "BiBrTe"}, "what": "The band offsets of one monolayer on another. The barrier for an electron is the second sheet's conduction edge less the first's, and for a hole the first's valence edge less the second's. Where a sheet's two faces are of different elements, the one named last faces the other sheet. A polar sheet's free structure may be given either way up. No sheet's stability was tested. Structures are Cartesian, in Å.", "method": "The programs are VASP 6.6.1 (our patched build r9) and our DFT code, both without spin polarisation. Each free sheet is relaxed in r²SCAN+rVV10 in VASP, within its structure type, after a rough relaxation in PBEsol. Its band edges against the vacuum are from HSE06 in VASP, plus a shift by spin–orbit coupling. Its r²SCAN edges, which are given for comparison, are also VASP's, without the coupling. For HfSe₂, the spin–orbit shift is from r²SCAN in VASP. For BiBrTe, the spin–orbit shift is the difference between HSE06's bands with and without the coupling, in our DFT code. That sheet's bands are then interpolated onto a finer k-mesh, with the help of r²SCAN's bands with the coupling, also from our DFT code. The rise in the vacuum level across BiBrTe is from HSE06 in VASP, plus what the coupling adds to it in our DFT code's HSE06. A slightly strained common cell gives the spacing, the binding and the dipole that joining makes, which is added to the offsets. The stack is relaxed in r²SCAN+rVV10 in VASP, with no dipole correction. Its binding and dipole are from single points in r²SCAN+rVV10 in our DFT code, with a dipole correction and without spin–orbit coupling. The common cell stands for a twisted or incommensurate stack, on which the spacing and binding depend. The sheets' mixing of states and screening of each other are left out, as are excitons, and an alloy is one ordered cell. The check against measurements used only VASP, with spin–orbit shifts from r²SCAN, so the steps in our DFT code are untested against measurement.", "check_against_measurements": {"summary": "No barrier for electrons was scored against a measurement in this family. Five between dichalcogenides of Mo, W or Pt were missed by 0.07 eV on average (Baranowski 2017, Li 2021, Catanzaro 2023, Zhao 2024, Zhang 2025). The one that was found for another sheet, from MoS₂ into BN, is converted from two measurements for holes that disagree (Xing 2020, Huberich 2026), and the calculation is 1.3 eV under their mean. The barrier for holes failed its check, mostly through doubtful measurements that it missed by up to 2.8 eV, as from WSe₂ into SnS₂ (Zribi 2019). It was 0.4 to 0.5 eV too small into BN from three dichalcogenides (Ulstrup 2019, Sushko 2020, Magorrian 2022), and 0.4 too large from MoSe₂ into PbI₂ (Xiao 2020). From WS₂ into GaS it is 0.97 eV, against 0.58 for stoichiometric GaS and 0.92 for a sulphur-poor film (Lu 2021). The least change below is a guess from those misses. No binding energy was checked.", "properties": {"barrier for electrons": {"bar": "unchecked", "least_change_taken_as_resolved": "0.6 eV"}}, "failed": {"barrier for holes": "an error in a change of 1.12 eV, against a bar of 0.35 and 1.07 for predicting no change, mostly through three doubtful measurements among nine"}}, "caution": "Some of these results are doubtful; see the notes after them.", "first": {"name": "HfSe2", "formula": "HfSe2", "structure_type": "octahedra, like CdI₂", "edges_against_the_facing_vacuum_eV": {"r2SCAN": {"valence": -5.887, "conduction": -4.928}, "HSE06": {"valence": -6.115, "conduction": -4.794}, "HSE06_with_spin_orbit_shift": {"valence": -5.924, "conduction": -4.792}}, "edges_in_this_cell's_zone": ["Γ", "M"], "gap_eV": 1.132, "least_direct_gap_eV": 2.052, "vacuum_rise_from_far_to_facing_side_eV": -0.0, "before_relaxing": {"symbols": ["Se", "Hf", "Se"], "cell": [[3.861, 0.0, 0.0], [-1.9305, 3.343724, 0.0], [0.0, 0.0, 17.046895]], "positions": [[-0.0, 2.229149, 7.0], [0.0, 0.0, 8.523448], [1.9305, 1.114575, 10.046895]]}, "relaxed": {"symbols": ["Se", "Hf", "Se"], "cell": [[3.752469, 0.0, 0.0], [-1.876235, 3.249734, 0.0], [0.0, 0.0, 17.114778]], "positions": [[-0.0, 2.166489, 7.0], [-0.0, 0.0, 8.557389], [1.876235, 1.083245, 10.114778]]}}, "second": {"name": "BiBrTe", "formula": "BiTeBr", "structure_type": "octahedra, like CdI₂", "edges_against_the_facing_vacuum_eV": {"r2SCAN": {"valence": -5.971, "conduction": -3.974}, "HSE06": {"valence": -6.179, "conduction": -3.907}, "HSE06_with_spin_orbit_shift": {"valence": -5.849, "conduction": -4.624}}, "edges_in_this_cell's_zone": ["0.24 Å⁻¹ from Γ", "Γ"], "gap_eV": 1.226, "least_direct_gap_eV": 1.325, "vacuum_rise_from_far_to_facing_side_eV": -1.069, "before_relaxing": {"symbols": ["Br", "Bi", "Te"], "cell": [[4.0326, 0.0, 0.0], [-2.0163, 3.492334, 0.0], [0.0, 0.0, 17.483081]], "positions": [[0.0, 2.328223, 7.0], [0.0, 0.0, 8.591157], [2.0163, 1.164111, 10.483081]]}, "relaxed": {"symbols": ["Br", "Bi", "Te"], "cell": [[4.280194, 0.0, 0.0], [-2.140097, 3.706757, 0.0], [0.0, 0.0, 17.579722]], "positions": [[-0.0, 2.471171, 7.0], [-0.0, 0.0, 8.828595], [2.140097, 1.235586, 10.579722]]}}, "alignment": "type II, with electrons in HfSe₂ and holes in BiBrTe, 1.12 eV apart", "barriers_from_first_into_second_eV": {"electron": 0.101, "hole": -0.008}, "stack": {"principal_strains": [[-0.0061, -0.0061], [0.0062, 0.0062]], "spacing_A": 3.569, "rigid_binding_meV_per_A2": 12.51, "rise_of_second_sheet_by_the_dipole_eV": -0.067, "before_relaxing": {"symbols": ["Se", "Hf", "Se", "Se", "Hf", "Se", "Se", "Hf", "Se", "Se", "Hf", "Se", "Br", "Bi", "Te", "Br", "Bi", "Te", "Br", "Bi", "Te"], "cell": [[7.459366, 0.0, 0.0], [-3.729684, 6.460001, 0.0], [0.0, 0.0, 24.1235]], "positions": [[0.0, 2.153333, 7.0], [0.0, 0.0, 8.557389], [1.864842, 1.076667, 10.114778], [-1.864842, 5.383334, 7.0], [-1.864842, 3.23, 8.557389], [0.0, 4.306668, 10.114778], [3.729683, 2.153333, 7.0], [3.729683, 0.0, 8.557389], [5.594525, 1.076667, 10.114778], [1.864841, 5.383334, 7.0], [1.864841, 3.23, 8.557389], [3.729683, 4.306668, 10.114778], [1.553227, 2.323334, 17.1235], [0.31, 4.476667, 15.294905], [-0.933228, 2.323333, 13.543778], [5.28291, 0.17, 17.1235], [4.039683, 2.323334, 15.294905], [2.796455, 0.17, 13.543778], [-2.176456, 4.476668, 17.1235], [0.31, 0.17, 15.294905], [2.796455, 4.476667, 13.543778]]}, "relaxed": {"symbols": ["Se", "Hf", "Se", "Se", "Hf", "Se", "Se", "Hf", "Se", "Se", "Hf", "Se", "Br", "Bi", "Te", "Br", "Bi", "Te", "Br", "Bi", "Te"], "cell": [[7.459366, 0.0, 0.0], [-3.729684, 6.460001, 0.0], [0.0, 0.0, 24.270435]], "positions": [[-0.000536, 2.153798, 7.0], [-0.000301, 0.000112, 8.567837], [1.861673, 1.079857, 10.133847], [-1.863956, 5.383524, 7.000543], [5.595469, 3.229702, 8.566198], [0.000983, 4.307584, 10.143536], [3.729691, 2.152797, 7.000582], [3.729154, -0.000155, 8.565487], [5.592207, 1.073769, 10.137815], [1.864303, 5.383303, 7.000428], [1.864644, 3.230389, 8.566666], [3.734311, 4.305653, 10.126846], [1.554255, 2.321905, 17.269887], [0.310062, 4.476728, 15.448109], [-0.93032, 2.325764, 13.701115], [5.284138, 0.171745, 17.270397], [4.040108, 2.322809, 15.448832], [2.799895, 0.165767, 13.703641], [-2.17843, 4.475833, 17.270435], [0.309684, 0.170459, 15.448772], [2.789794, 4.478664, 13.70766]]}}, "notes_on_the_results": {"warnings": ["One barrier is too near zero for this method to settle the type of alignment."]}, "run_times": ["HSE06 bands of a free sheet in our DFT code, on 12×12 k-points (3 atoms): 24 s on 16 vCPUs (Intel Xeon).", "HSE06 bands of a free sheet with spin–orbit coupling in our DFT code, on 12×12 k-points (3 atoms): 322 s on 16 vCPUs (AMD EPYC).", "r²SCAN bands of a free sheet with spin–orbit coupling in our DFT code, on 24×24 k-points (3 atoms): 55 s on 16 vCPUs (Intel Xeon).", "single point in r²SCAN+rVV10, in our DFT code, 3 runs (9 to 21 atoms): 8 to 27 s each on 8 vCPUs (AMD EPYC, Intel Xeon)."]}